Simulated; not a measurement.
{"formula": "Sr2NiPt", "space_group": "R3m", "property": "magnetic ground state among collinear orders", "method": {"name": "r²SCAN+rVV10", "program": "dft", "known_error": "On metals of V to Ni other than oxides and halides in our tests, it told rightly whether a magnet has a net moment or is an antiferromagnet in 82 of 96, made strong magnets' net moments 14% too large on average, and gave moments to 13 of 22 that have no magnetic order. Its competing phases and elements may have used any of our builds. Put on one zero, their energies agreed within 0.13 meV per atom in nine of ten, but about one magnetic run in fifty ended in another state."}, "notes": ["The moments are spins alone, and a site's is that within a sphere whose radius is about 0.4 of its atom's shortest bond.", "The values with spin–orbit coupling rest on a further run, with no atom moved and the spins started along c. All the others leave it out.", "Plain r²SCAN's moments in the antiferromagnetic metals that we tested were about right where the measured ones are large, but 1 to 2 μB too high where those are about 2 μB or less. Plain r²SCAN also gives moments, small or large, to many metals that have no magnetic order."], "caution": "Some of these results are doubtful; see the notes after them.", "structure": {"cell": {"a": 4.217, "c": 23.62}, "sites": [["Sr", "3a", 0, 0, 0], ["Sr", "3a", 0, 0, 0.1687], ["Ni", "3a", 0, 0, 0.4175], ["Pt", "3a", 0, 0, 0.7511]], "relaxed_in": "r²SCAN+rVV10", "starting_structure": "a calculated one from the Alexandria database"}, "values": {"magnetic_order": "antiferromagnetic", "kind_of_order_is_decided_in_this_method": false, "net_moment_μB_per_formula_unit": 0.0, "site_moments_μB": {"Ni": [0.3, -0.3], "Pt": [0.07, -0.07]}, "with_spin_orbit": {"sizes_of_spin_moments_μB": {"Ni": 0.28}}, "without_it_on_the_same_k_points": {"sizes_of_spin_moments_μB": {"Ni": 0.3}}, "list_of_orders": [{"order": "the ground state's order (spins opposed in all of the Ni–Ni pairs at 8.25 Å)", "energy_meV_per_magnetic_atom": -1.5}, {"order": "parallel spins", "energy_meV_per_magnetic_atom": 0}, {"order": "no moments", "energy_meV_per_magnetic_atom": 8.5}]}, "ground_state": {"method": "r²SCAN+rVV10", "program": "dft", "energy_above_hull_meV_per_atom": 56}, "notes_on_the_results": {"notes": ["By their coarse meshes of k-points, the list's energies can be several meV off.", "The magnetic order is undecided, since the lowest states are too close to rank with confidence. The values are for one of them. Spins are parallel out to 7.30 Å, and opposed in all of the Ni–Ni pairs at 8.24 Å and in none at 8.43 Å. The spins form alternating (001) layers, 7.9 Å apart. DFT often gives a metal weak moments that the real one lacks, so this one's may not be real.", "This is the lowest state found from five collinear starts. The list's distances and energies, per Ni, are from rougher runs with fewer k-points, on the structure relaxed from parallel spins. With the two compared states relaxed and with the full k-points, this state lies 2.7 meV per Ni below parallel spins."]}}